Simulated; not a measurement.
{"material": "amorphous Y₄₅Hf₂₁Si₂₀La₁₄ oxide", "family": "amorphous high-κ oxides", "design": {"base": "Y", "second": "Si", "second_percent": 20, "third": "La", "third_percent": 14, "fourth": "Hf", "fourth_percent": 21, "nitrogen": 0}, "nominal_atomic_percent": {"Hf": 7.76, "La": 5.18, "O": 63.03, "Si": 7.39, "Y": 16.64}, "method": "One cell of this glass, which learned potentials quenched from the melt and DFT then relaxed. One cell's values scatter about the glass's. Springs kept the hot anions from pairing. So fast a quench leaves more disorder than a real glass has, and the composition may really crystallise or unmix. VASP then calculated the cells in r²SCAN+rVV10 at one k-point, without spin. A cell counts as relaxed if no force is over 0.15 eV/Å. A learned potential proposes how the ions follow a strain or a field, and directions in which it slides are pinned. That can leave one cell's modulus a fifth too high. The moduli are Voigt's averages, an upper bound. Neighbours are counted within 1.32 times the cation's usual distance to its three nearest anions, and their means are over the cations. The mean bond length averages each kind of bond's median. The formation energy is from the elements' crystals and molecules, whose runs had their own cutoff and k-meshes, with no correction. The electrons' responses are plain r²SCAN's. The spectrum is of independent electrons on a finer mesh, with the empty bands raised by HSE06's shift. Tauc's line is fitted where α is 30,000 to 200,000 per cm, and no gap is given where it ends well below the cells' lowest transitions. The index is at 633 nm, from ε∞ in a finite field, with that spectrum's dispersion.", "check_against_measurements": {"summary": "Against measurements on dense films and bulk glasses of oxides and oxynitrides, this method's mean error, and its root-mean-square error in a change, were: density 1% low and 5% (45 cases); Young's modulus 18% low and 21% (29 cases); index 1% high and 3% (34 cases); dielectric constant κ 3% low and 37% (76 cases); Tauc gap 13% low and 23% (31 cases, and 1 with no value). Over amorphous materials of all sorts, they were 1% high and 2% for 50 bond lengths, and 1% high and 13% for 53 coordination numbers. No formation energy or thermal conductivity was compared.", "properties": {"density": {"bar": "met", "least_change_taken_as_resolved": "12%"}, "Young's modulus": {"bar": "missed, with an error in a change of 21% (23% among films), against a bar of 11% and 64% for predicting no change", "least_change_taken_as_resolved": "26%"}, "refractive index": {"bar": "missed, with an error in a change of 4.1% among films, against a bar of 3.5% and 19% for predicting no change", "least_change_taken_as_resolved": "7%"}, "dielectric constant κ": {"bar": "missed, with an error in a change of 37% (45% among films), against a bar of 15% and 90% for predicting no change", "least_change_taken_as_resolved": "57%"}, "Tauc gap": {"bar": "missed, with an error in a change of 23%, against a bar of 9% and 39% for predicting no change", "least_change_taken_as_resolved": "26%"}, "mean bond length": {"bar": "missed, with an error in a change of 2.7% among films, against a bar of 2% and 22% for predicting no change", "least_change_taken_as_resolved": "4%"}, "mean coordination number": {"bar": "missed, with an error in a change of 13% (15% among films), against a bar of 10% and 69% for predicting no change", "least_change_taken_as_resolved": "17%"}}}, "atoms_in_the_cell": {"Hf": 8, "La": 5, "O": 63, "Si": 7, "Y": 17}, "density_g_per_cm3": 5.743, "youngs_modulus_gpa": 82.346, "mean_coordination": 6.0, "mean_bond_length_angstrom": 2.215, "formation_energy_ev_per_atom": -3.655, "static_dielectric_constant": 16.766, "refractive_index": 1.922, "tauc_gap_ev": 5.714, "bulk_modulus_gpa": 100.905, "shear_modulus_gpa": 30.186, "electronic_dielectric_constant": 3.602, "hse06_gap_between_levels_at_gamma_ev": 5.316, "failures": [], "structure_from_the_learned_potential": {"cubic_cell_side_angstrom": 11.207, "positions_angstrom": {"Hf": [[1.071, 4.681, 11.155], [4.079, 2.264, 6.629], [1.277, 4.819, 8.055], [9.719, 4.505, 3.995], [10.66, 6.963, 6.168], [11.009, 10.132, 8.767], [8.814, 5.658, 1.3], [9.94, 9.469, 0.927]], "La": [[6.161, 4.246, 3.401], [4.518, 4.942, 9.517], [4.719, 8.432, 3.782], [7.155, 3.642, 6.798], [1.727, 1.588, 9.313]], "O": [[0.758, 0.073, 7.348], [2.98, 1.028, 11.016], [9.479, 1.524, 6.263], [1.956, 1.257, 2.233], [3.913, 9.39, 10.878], [8.029, 7.57, 8.532], [4.684, 10.396, 5.01], [1.033, 6.089, 9.757], [4.632, 1.294, 3.55], [9.847, 0.624, 8.88], [5.501, 0.234, 0.535], [3.894, 0.818, 8.226], [5.2, 3.083, 8.182], [3.16, 6.545, 2.956], [10.958, 11.202, 0.781], [0.316, 0.196, 4.567], [4.011, 6.977, 5.522], [10.193, 5.1, 11.002], [2.295, 3.887, 9.589], [5.812, 1.404, 5.933], [6.268, 5.632, 7.628], [9.127, 6.076, 5.369], [0.237, 2.813, 11.117], [1.569, 10.315, 9.66], [7.816, 2.109, 10.949], [1.288, 5.107, 1.957], [0.036, 3.152, 8.214], [7.715, 1.766, 8.207], [8.328, 4.908, 9.005], [6.063, 10.161, 9.007], [10.733, 5.752, 7.727], [7.985, 3.71, 4.635], [9.495, 3.878, 2.14], [3.031, 6.014, 7.664], [8.436, 10.522, 6.969], [8.777, 7.475, 0.371], [3.692, 10.237, 2.09], [10.088, 6.341, 2.857], [2.285, 3.616, 6.668], [0.589, 8.685, 1.464], [6.992, 0.042, 3.931], [9.247, 1.142, 2.806], [2.218, 9.076, 4.139], [4.852, 8.081, 7.834], [11.195, 3.264, 4.309], [4.861, 3.905, 5.472], [6.402, 2.443, 1.927], [8.22, 10.254, 0.137], [2.539, 8.643, 7.156], [10.887, 8.578, 7.482], [7.421, 6.109, 2.824], [7.191, 4.597, 0.66], [5.894, 8.977, 1.415], [6.797, 8.35, 5.08], [2.645, 1.26, 5.69], [6.292, 6.497, 10.078], [3.241, 5.211, 0.425], [1.01, 6.178, 5.244], [3.683, 4.035, 2.783], [8.955, 9.582, 2.73], [10.559, 8.508, 4.788], [5.308, 2.982, 10.897], [10.399, 8.906, 10.185]], "Si": [[4.765, 10.017, 0.89], [7.242, 6.129, 8.804], [2.934, 5.248, 2.004], [8.85, 0.775, 7.563], [5.596, 0.483, 4.596], [3.608, 7.421, 7.029], [6.748, 3.084, 0.468]], "Y": [[5.86, 1.179, 9.425], [10.138, 6.856, 9.593], [6.996, 8.631, 10.655], [3.021, 5.066, 5.087], [9.565, 3.09, 9.792], [0.997, 9.668, 5.861], [3.712, 9.857, 8.749], [2.669, 0.093, 3.891], [6.824, 8.979, 7.141], [0.939, 7.456, 3.166], [7.539, 0.349, 1.744], [1.821, 10.464, 0.685], [8.469, 7.726, 3.852], [4.016, 1.918, 1.473], [9.29, 11.097, 4.489], [0.52, 1.963, 6.028], [11.054, 1.974, 2.093]]}}, "structure_relaxed_by_dft": {"cubic_cell_side_angstrom": 11.184, "positions_angstrom": {"Hf": [[1.082, 4.689, 11.12], [4.048, 2.249, 6.627], [1.288, 4.808, 8.019], [9.699, 4.487, 3.98], [10.64, 6.934, 6.143], [10.872, 10.121, 8.699], [8.796, 5.658, 1.295], [9.908, 9.44, 0.92]], "La": [[6.155, 4.214, 3.371], [4.52, 4.93, 9.498], [4.709, 8.436, 3.767], [7.124, 3.618, 6.775], [1.656, 1.56, 9.313]], "O": [[0.696, 0.069, 7.308], [2.98, 0.97, 10.977], [9.428, 1.505, 6.26], [1.963, 1.3, 2.217], [3.909, 9.329, 10.85], [8.013, 7.563, 8.502], [4.652, 10.372, 5.005], [1.052, 6.094, 9.719], [4.63, 1.305, 3.556], [9.908, 0.785, 8.94], [5.49, 0.227, 0.509], [3.838, 0.826, 8.202], [5.172, 3.071, 8.171], [3.185, 6.554, 2.93], [10.943, 11.168, 0.819], [0.319, 0.201, 4.527], [4.035, 6.959, 5.49], [10.191, 5.119, 10.986], [2.285, 3.873, 9.55], [5.794, 1.375, 5.966], [6.247, 5.612, 7.613], [9.098, 6.047, 5.348], [0.244, 2.822, 11.097], [1.489, 10.275, 9.605], [7.804, 2.104, 10.92], [1.28, 5.135, 1.955], [0.037, 3.163, 8.16], [7.687, 1.762, 8.213], [8.331, 4.912, 8.982], [6.019, 10.167, 8.972], [10.725, 5.741, 7.705], [7.969, 3.682, 4.616], [9.477, 3.868, 2.122], [3.05, 5.983, 7.62], [8.612, 10.432, 7.231], [8.753, 7.481, 0.381], [3.67, 10.237, 2.071], [10.051, 6.327, 2.844], [2.294, 3.591, 6.631], [0.567, 8.62, 1.425], [6.989, 0.041, 3.967], [9.214, 1.146, 2.803], [2.212, 9.056, 4.099], [4.869, 8.061, 7.827], [11.173, 3.245, 4.29], [4.869, 3.875, 5.456], [6.39, 2.408, 1.921], [8.202, 10.246, 0.117], [2.556, 8.614, 7.118], [10.887, 8.526, 7.462], [7.376, 6.113, 2.816], [7.177, 4.584, 0.668], [5.896, 8.982, 1.438], [6.82, 8.394, 5.092], [2.622, 1.214, 5.698], [6.295, 6.482, 10.067], [3.24, 5.181, 0.421], [1.012, 6.141, 5.224], [3.661, 4.026, 2.796], [8.919, 9.575, 2.716], [10.543, 8.485, 4.761], [5.287, 2.981, 10.885], [10.34, 8.909, 10.148]], "Si": [[4.747, 9.994, 0.88], [7.233, 6.119, 8.779], [2.933, 5.246, 2.001], [8.876, 0.811, 7.627], [5.58, 0.482, 4.607], [3.638, 7.396, 7.002], [6.738, 3.069, 0.469]], "Y": [[5.812, 1.185, 9.412], [10.133, 6.853, 9.553], [6.974, 8.619, 10.63], [3.041, 5.044, 5.064], [9.548, 3.086, 9.784], [1.01, 9.641, 5.846], [3.671, 9.843, 8.729], [2.64, 0.111, 3.866], [6.825, 9.002, 7.155], [0.933, 7.429, 3.15], [7.509, 0.319, 1.759], [1.803, 10.388, 0.647], [8.441, 7.716, 3.849], [4.003, 1.899, 1.462], [9.291, 11.082, 4.464], [0.515, 1.962, 6.013], [11.035, 1.968, 2.085]]}}, "run_times": ["melt and quench on the learned potential PET-MAD-S 1.6 (with VASP's single points, to correct its pressure), 6 runs (100 to 103 atoms): 6,099 to 10,372 s each on 4 vCPUs (AMD EPYC).", "r²SCAN+rVV10 relaxation in VASP, 6 runs (100 to 103 atoms): 522 to 2,539 s each on 16 vCPUs (AMD EPYC, Intel Xeon).", "r²SCAN response to a field in VASP, 4 runs (100 to 103 atoms): 2,263 to 3,492 s each on 16 vCPUs (AMD EPYC).", "r²SCAN+rVV10 force constants in VASP, 4 runs (100 to 103 atoms): 543 to 1,047 s each on 16 vCPUs (AMD EPYC, Intel Xeon).", "r²SCAN+rVV10 elastic constants in VASP, 6 runs (100 to 103 atoms): 974 to 1,623 s each on 16 vCPUs (AMD EPYC, Intel Xeon).", "HSE06 levels in VASP, 4 runs (100 to 103 atoms): 286 to 429 s each on 16 vCPUs (AMD EPYC).", "r²SCAN optical spectrum in VASP, 4 runs (100 to 103 atoms): 834 to 1,106 s each on 16 vCPUs (AMD EPYC)."]}